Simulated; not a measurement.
{"formula": "KZnAsSe3", "space_group": "P2_1/m", "property": "spin–orbit splittings at the band edges", "method": {"name": "r²SCAN with spin–orbit coupling", "program": "dft", "known_error": "In our tests on 11 semiconductors with no atom heavier than tellurium, r²SCAN's split-off energies were typically 5% under the measured ones (in Carrier and Wei, arXiv:cond-mat/0403409), while its gaps are usually too narrow, and its spin splittings have had only one test against measurement (Sakano et al., arXiv:1205.3005)."}, "notes": ["The bands, and so the gap, were made self-consistent with spin–orbit coupling, with no atom moved.", "The crystal has an inversion, which with time reversal keeps every level twofold, so no band's spins are split.", "Coordinates of k are in the reciprocal axes of the conventional cell.", "The remaining notes are on the crystal's structure and ground state.", "The gap in r²SCAN+rVV10 is typically 20 to 30% too narrow, by our tests."], "structure": {"cell": {"a": 8.821, "b": 3.965, "c": 9.517, "beta": 107.24}, "sites": [["K", "2e", 0.2011, 0.25, 0.2447], ["Zn", "2e", 0.0895, 0.25, 0.6112], ["As", "2e", 0.6647, 0.25, 0.1166], ["Se", "2e", 0.1282, 0.25, 0.8776], ["Se", "2e", 0.5465, 0.25, 0.853], ["Se", "2e", 0.7953, 0.25, 0.4725]], "relaxed_in": "r²SCAN+rVV10", "starting_structure": "a calculated one from the Alexandria database"}, "values": {"r²SCAN_gap_without_the_coupling_eV": 1.43, "r²SCAN_gap_with_the_coupling_eV": 1.4, "valence_top_at": "near k = (0, 0.18, 0.5)", "conduction_bottom_at": "zone-boundary point k = (0.5, 0, 0)", "valence_spin_splitting_meV": 0, "valence_spin_splitting_coefficient_α_eV_Å": 0, "conduction_spin_splitting_meV": 0, "conduction_spin_splitting_coefficient_α_eV_Å": 0}, "ground_state": {"method": "r²SCAN+rVV10", "program": "dft", "energy_above_hull_meV_per_atom": 43, "magnetic_order": "none"}, "notes_on_the_results": {"notes": ["Without the coupling, neither edge is a threefold level that lies clear of the other bands, so no split-off energy is given."]}, "run_times": {"this_property": ["r²SCAN single point, 2 runs (12 atoms): 13 s (36 k-points) and 28 s (120 k-points) on 4 vCPUs (Intel Xeon).", "r²SCAN single point with band energies (12 atoms, 36 k-points, bands at 87 k-points): 23 s on 16 vCPUs (Intel Xeon).", "r²SCAN single point with band energies, 3 runs (12 atoms, 36 k-points): from 16 s (bands at 15 k-points) to 26 s (bands at 44 k-points) on 4 vCPUs (Intel Xeon), summing to 61 s.", "r²SCAN+SOC single point with band energies (12 atoms, 36 k-points, with a search for the band edges over many further k-points): 18 s on 16 vCPUs (Intel Xeon).", "Together these used 18 vCPU-minutes."]}}